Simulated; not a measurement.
{"formula": "SbBO3", "space_group": "P-1", "property": "spin–orbit splittings at the band edges", "method": {"name": "r²SCAN with spin–orbit coupling", "program": "dft", "known_error": "In our tests on 11 semiconductors with no atom heavier than tellurium, r²SCAN's split-off energies were typically 5% under the measured ones (in Carrier and Wei, arXiv:cond-mat/0403409), while its gaps are usually too narrow, and its spin splittings have had only one test against measurement (Sakano et al., arXiv:1205.3005)."}, "notes": ["The bands, and so the gap, were made self-consistent with spin–orbit coupling, with no atom moved.", "The crystal has an inversion, which with time reversal keeps every level twofold, so no band's spins are split.", "Coordinates of k are in the reciprocal axes of the conventional cell.", "The remaining notes are on the crystal's structure and ground state.", "The gap in r²SCAN+rVV10 is typically 20 to 30% too narrow, by our tests."], "caution": "The crystal's structure or ground state is in some doubt; see the notes after the results.", "structure": {"cell": {"a": 4.61, "b": 4.759, "c": 6.175, "alpha": 78.75, "beta": 77.83, "gamma": 85.78}, "sites": [["Sb", "2i", 0.1022, 0.2489, 0.2445], ["B", "2i", 0.4905, 0.2547, 0.788], ["O", "2i", 0.2353, 0.3738, 0.9069], ["O", "2i", 0.2718, 0.5789, 0.3206], ["O", "2i", 0.4984, 0.9716, 0.7763]], "relaxed_in": "r²SCAN+rVV10", "starting_structure": "a calculated one from the Alexandria database"}, "values": {"r²SCAN_gap_without_the_coupling_eV": 3.21, "r²SCAN_gap_with_the_coupling_eV": 3.19, "valence_top_at": "zone-boundary point k = (0.5, 0, 0)", "conduction_bottom_at": "near k = (−0.02, 0.46, 0.4)", "valence_spin_splitting_meV": 0, "valence_spin_splitting_coefficient_α_eV_Å": 0, "conduction_spin_splitting_meV": 0, "conduction_spin_splitting_coefficient_α_eV_Å": 0}, "ground_state": {"method": "r²SCAN+rVV10", "program": "dft", "energy_above_hull_meV_per_atom": 54, "magnetic_order": "none"}, "notes_on_the_results": {"notes": ["Without the coupling, neither edge is a threefold level that lies clear of the other bands, so no split-off energy is given.", "The remaining notes are on the crystal's structure and ground state.", "Started from a learned potential's guess instead, DFT relaxes the crystal into another form, with space group P-1 and 13.53 Å³ per atom, which is 4 meV per atom lower.", "Another structure of this formula, one built by analogy with a form of BiBO₃, in space group P2_1/c, lies 20 meV per atom below the crystal."]}, "run_times": {"this_property": ["r²SCAN single point (10 atoms, 75 k-points): 8 s on 4 vCPUs (AMD EPYC).", "r²SCAN single point (10 atoms, 320 k-points): 11 s on 16 vCPUs (Intel Xeon).", "r²SCAN single point with band energies (10 atoms, 75 k-points, bands at 266 k-points): 8 s on 16 vCPUs (AMD EPYC).", "r²SCAN single point with band energies, 2 runs (10 atoms, 75 k-points): 9 s (bands at 45 k-points) and 10 s (bands at 30 k-points) on 4 vCPUs (AMD EPYC).", "r²SCAN+SOC single point with band energies (10 atoms, 75 k-points, with a search for the band edges over many further k-points): 9 s on 16 vCPUs (AMD EPYC).", "Together these used 9.3 vCPU-minutes."]}}